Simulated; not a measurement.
{"formula": "Ge", "space_group": "P6_3/mmc", "property": "point defect", "of": {"defect": "Si on Ge's site", "site": ["Ge", "4e", 0, 0, 0.0932]}, "method": {"name": "HSE06 supercell at one k-point, with the atoms held where r²SCAN left them after a search in PBEsol, and corrected for its size", "program": "VASP 6.6.1, with our DFT code for the band gap and the permittivities, and pydefect 0.10.1 for the correction", "known_error": "This sort of defect wasn't checked systematically, but donors' levels deeper than 0.1 eV were 0.3 eV from measured ones on average, and anion vacancies' 0.5 eV."}, "notes": ["VASP then ran HSE06 on one of the defect's structures and on the perfect cell, with the atoms held. Those are the states that were stable in r²SCAN or might become so, and the hybrid hasn't tested any other charge. The valence-band top is the perfect cell's highest level, moved by r²SCAN's step from its k-point to the true top, and the gap of 0.6 eV is HSE06's by our DFT code.", "Only the nearest neighbours are listed, so longer bonds may be left out."], "caution": "Some of these results are doubtful; see the notes after them.", "structure": {"cell": {"a": 4.004, "c": 13.144}, "sites": [["Ge", "4e", 0, 0, 0.0932], ["Ge", "4f", "1/3", "2/3", 0.1559]], "relaxed_in": "r²SCAN", "starting_structure": "a calculated one from the Materials Project"}, "values": {"host_band_gap_eV": 0.57, "stable_charges": [0], "transition_levels": []}, "ground_state": {"method": "r²SCAN", "program": "our DFT code", "energy_above_hull_meV_per_atom": 8, "magnetic_order": "none"}, "notes_on_the_results": {"notes": ["Charges from +2 to −2 were calculated, in a supercell of 56 atoms whose images lie 10.6 Å apart. There, at one mean-value k-point, away from Γ, VASP relaxed 14 defect structures with PBEsol, and then, with r²SCAN, the best at each charge that the defect held. A relaxation stops, often at its first step in the second functional, once it is predicted to gain under 4 meV more in the first or 8 meV in the second, and that gain is counted. One that runs out of steps may have up to 50 meV left. The size correction (after Kumagai and Oba) uses a static permittivity of 14.6 to 15.7 by axis, from our DFT code's perturbation theory with r²SCAN. That functional gives this crystal a direct gap of only 0.27 eV, so the permittivity is a rough one, from a coarse k-mesh that avoids the points of high symmetry. Of two sites it is on the one that is lowest at a charge of 0, by 0.02 eV in PBEsol. Its other charges were started only there, and on another site its levels may differ.", "The defect is neutral at every Fermi level, with no level found in the gap. No positive state was found to be stable in the gap. No negative state was found to be stable in the gap.", "Counting from the valence-band top, the study from r²SCAN's energies, in the same gap, has no level in the gap.", "At a charge of 0, it has 4 Ge at 2.41 Å, where Ge had 4 Ge at 2.45 Å.", "The remaining notes are on the crystal's structure and ground state.", "Another structure of this formula, a measured one (COD 9011999) in space group Fd-3m, lies 7 meV per atom below the crystal.", "In r²SCAN, a gap as narrow as this crystal's is often half the real one, or less."]}, "run_times": {"this_property": ["Our DFT code, r²SCAN single point (8 atoms, 72 k-points): 5 s on 4 vCPUs (AMD EPYC).", "Our DFT code, HSE06 single point with band energies, 2 runs (8 atoms, 98 k-points): 35 s (bands at 1 k-point) and 49 s (bands at 3 k-points) on 16 vCPUs (AMD EPYC).", "Our DFT code, r²SCAN single point with band energies (8 atoms, 147 k-points, bands at 4 k-points): 6 s on 4 vCPUs (AMD EPYC).", "Our DFT code, r²SCAN DFPT permittivity and Born charges with their ground state (8 atoms, 72 k-points): 4.7 min on 4 vCPUs (AMD EPYC).", "Our DFT code, r²SCAN DFPT Γ-point phonons with their ground state (8 atoms, 72 k-points): 3.4 min on 16 vCPUs (AMD EPYC).", "pydefect, finite-size charge corrections, 11 runs: 2 to 3 s each on 4 vCPUs (Intel Xeon), summing to 32 s.", "Its runs, timed or not, include those on the perfect crystal, and the semilocal search for the defect's structures."]}}